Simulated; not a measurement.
{"material": "amorphous Nb₀.₈Hf₀.₂O₂.₄ on Ge", "family": "amorphous insulators on silicon, germanium and other cubic channels", "design": {"channel": "Ge", "host": "Nb", "guest": "Hf", "share": 0.2, "nitrogen": 0}, "what": "one periodic stack of amorphous Nb₀.₈Hf₀.₂O₂.₄ and Ge(001), with two interfaces", "formula": "Hf7Nb28Ge88O100", "method": "A stack is periodic, with two abrupt interfaces on Ge(001), and has no native oxide, interlayer, hydrogen or fixed charge. The insulator has just enough extra anions to take the electrons of the faces' cut bonds. The insulator was melted and quenched between the faces by the learned potential PET-MAD, with every mass set to 25 u, under restraints that keep the channel whole, its back bonds free of anions, the anions apart and the film unpolarised. Then r²SCAN relaxed it for up to about eight steps at one k-point, with the channel's inner planes held, and lined up the two sides by the potentials at their atoms. The insulator's edges are medians over 6 cells of the glass alone, which PET-MAD quenched and r²SCAN relaxed. They are from PBE0 with 1/ε∞ of exact exchange, in one snapshot of PET-MAD's zero-point and 300 K vibrations. The channel's edges are HSE06's at r²SCAN's lattice, with the valence edge raised as spin–orbit coupling raises r²SCAN's. The code is our DFT code, but for the channel's lattice and spin–orbit shift and the glass's ε∞, which are VASP's.", "check_against_measurements": {"summary": "This method failed its check, against internal photoemission from one group on 12 channels and photoemission from seven groups on silicon. Between channels, a change in the insulator's conduction edge over the channel's valence edge was 0.68 eV off (root mean square), where 0.5 was allowed and predicting no change gives 0.70. A change of insulator was 0.69 eV off for electrons, against 0.64, and 0.87 for holes, against 0.92. Without silica, both were about twice as far off as predicting no change. Against internal photoemission, the conduction edges of insulators other than silica lay 0.5 eV too low on silicon, on average, and 0.5 eV too high on germanium. Barriers for holes were 0.7 eV too high on average, and Al₂O₃'s and HfO₂'s on silicon 0.9 to 2.3 eV too high. Nine of the alloy channels weren't compared, SiGe among them. The channel's gap, which the barrier for electrons subtracts, is unchecked, as are the density, the permittivity and the bonds.", "properties": {}}, "caveats": ["The potential feels no long-range field, and it sets where the ions near the interface end up, and so the interface's dipole. Melting eight pairs again in r²SCAN moved their mean barriers by up to 0.7 eV, and the standard errors leave that out.", "A stack has a gap if r²SCAN gives it over 0.3 eV at its one k-point. The others are averaged in, and the mean is unsound if they are the majority.", "By our own rule, a cell is partly crystallised if its cations' strongest Bragg peak is over half a perfect crystal's. Glassy ones have 0.15 to 0.4 of it, and some lie between.", "The hybrid's gaps of these glasses can miss those of real films by about 2 eV either way. Silica's is 9.9 eV against a measured 8.9 (Afanas'ev and Stesmans, 2000)."], "this_stack": {"electron_barrier_ev": 1.281, "hole_barrier_ev": 3.24, "r2scan_gap_at_one_k_point_ev": 0.708}, "mean_of_all_stacks": {"electron_barrier_ev": 1.115, "hole_barrier_ev": 3.405, "percent_with_a_gap": 90.0}, "partly_crystallised": false, "strongest_bragg_peak_of_the_cations": 0.245, "mean_atom_of_the_channel_faces": {"bonds_to_insulator_anions": 2.125, "bonds_to_insulator_cations": 0.0, "bonds_along_the_face": 0.0, "share_with_under_four_bonds": 0.0}, "largest_force_left_ev_angstrom": 0.877, "quench_ps": 13.8, "structure_from_learned_potential": {"lattice_angstrom": [[11.361, 0.0, 0.0], [0.0, 11.361, 0.0], [0.0, 0.0, 37.807]], "sites_fractional": [["Ge", 0.9957, 0.9714, 0.373], ["Ge", 0.2464, 0.314, 0.4071], ["Ge", 0.0194, 0.5288, 0.3679], ["Ge", 0.2223, 0.7357, 0.3749], ["Ge", 0.4988, 0.0436, 0.3701], ["Ge", 0.7223, 0.2246, 0.3795], ["Ge", 0.4789, 0.4656, 0.3752], ["Ge", 0.7722, 0.7869, 0.3758], ["Ge", 0.1426, 0.3631, 0.3451], ["Ge", 0.3482, 0.1572, 0.3375], ["Ge", 0.1265, 0.8695, 0.3327], ["Ge", 0.3744, 0.6228, 0.3414], ["Ge", 0.6246, 0.366, 0.3381], ["Ge", 0.876, 0.1238, 0.3424], ["Ge", 0.62, 0.8888, 0.3396], ["Ge", 0.8682, 0.6367, 0.3364], ["Ge", 0.0035, 0.2495, 0.3046], ["Ge", 0.2558, 0.0039, 0.3002], ["Ge", 0.9971, 0.7487, 0.298], ["Ge", 0.2522, 0.4972, 0.3028], ["Ge", 0.4968, 0.2476, 0.2995], ["Ge", 0.7523, 0.0034, 0.3015], ["Ge", 0.501, 0.7505, 0.3031], ["Ge", 0.7475, 0.4992, 0.3018], ["Ge", 0.125, 0.125, 0.2629], ["Ge", 0.375, 0.375, 0.2629], ["Ge", 0.125, 0.625, 0.2629], ["Ge", 0.375, 0.875, 0.2629], ["Ge", 0.625, 0.125, 0.2629], ["Ge", 0.875, 0.375, 0.2629], ["Ge", 0.625, 0.625, 0.2629], ["Ge", 0.875, 0.875, 0.2629], ["Ge", 0.0, 0.0, 0.2254], ["Ge", 0.25, 0.25, 0.2254], ["Ge", 0.0, 0.5, 0.2254], ["Ge", 0.25, 0.75, 0.2254], ["Ge", 0.5, 0.0, 0.2254], ["Ge", 0.75, 0.25, 0.2254], ["Ge", 0.5, 0.5, 0.2254], ["Ge", 0.75, 0.75, 0.2254], ["Ge", 0.125, 0.375, 0.1878], ["Ge", 0.375, 0.125, 0.1878], ["Ge", 0.125, 0.875, 0.1878], ["Ge", 0.375, 0.625, 0.1878], ["Ge", 0.625, 0.375, 0.1878], ["Ge", 0.875, 0.125, 0.1878], ["Ge", 0.625, 0.875, 0.1878], ["Ge", 0.875, 0.625, 0.1878], ["Ge", 0.0, 0.25, 0.1502], ["Ge", 0.25, 0.0, 0.1502], ["Ge", 0.0, 0.75, 0.1502], ["Ge", 0.25, 0.5, 0.1502], ["Ge", 0.5, 0.25, 0.1502], ["Ge", 0.75, 0.0, 0.1502], ["Ge", 0.5, 0.75, 0.1502], ["Ge", 0.75, 0.5, 0.1502], ["Ge", 0.125, 0.125, 0.1127], ["Ge", 0.375, 0.375, 0.1127], ["Ge", 0.125, 0.625, 0.1127], ["Ge", 0.375, 0.875, 0.1127], ["Ge", 0.625, 0.125, 0.1127], ["Ge", 0.875, 0.375, 0.1127], ["Ge", 0.625, 0.625, 0.1127], ["Ge", 0.875, 0.875, 0.1127], ["Ge", 0.9976, 0.0037, 0.0741], ["Ge", 0.2493, 0.2484, 0.0734], ["Ge", 0.0018, 0.4973, 0.0761], ["Ge", 0.2488, 0.7509, 0.075], ["Ge", 0.5049, 0.9939, 0.0746], ["Ge", 0.7504, 0.2479, 0.0749], ["Ge", 0.499, 0.5009, 0.0748], ["Ge", 0.7478, 0.7519, 0.0727], ["Ge", 0.124, 0.3782, 0.0362], ["Ge", 0.3724, 0.1102, 0.0388], ["Ge", 0.1163, 0.8713, 0.0381], ["Ge", 0.376, 0.6269, 0.0376], ["Ge", 0.6167, 0.3663, 0.0393], ["Ge", 0.8755, 0.1293, 0.0356], ["Ge", 0.6235, 0.8773, 0.032], ["Ge", 0.8642, 0.6068, 0.04], ["Ge", 0.9762, 0.2801, 0.9979], ["Ge", 0.2649, 0.9701, 0.0019], ["Ge", 0.0072, 0.719, 0.0055], ["Ge", 0.2342, 0.5219, 0.0006], ["Ge", 0.4762, 0.2524, 0.0022], ["Ge", 0.7426, 0.0207, 0.9954], ["Ge", 0.4744, 0.763, 0.9953], ["Ge", 0.7462, 0.4738, 0.0002], ["O", 0.021, 0.2966, 0.7812], ["O", 0.3527, 0.5807, 0.8693], ["Nb", 0.1569, 0.6193, 0.7863], ["Nb", 0.6849, 0.8404, 0.7538], ["O", 0.1947, 0.4875, 0.7578], ["O", 0.4808, 0.8782, 0.6496], ["O", 0.6116, 0.1237, 0.3932], ["O", 0.2677, 0.1668, 0.4234], ["Nb", 0.2589, 0.0011, 0.4241], ["O", 0.1374, 0.6444, 0.9906], ["O", 0.1019, 0.0009, 0.4069], ["O", 0.4094, 0.7786, 0.8877], ["O", 0.2065, 0.0495, 0.9657], ["O", 0.7981, 0.1182, 0.8404], ["O", 0.8549, 0.2555, 0.6555], ["O", 0.0843, 0.7545, 0.5453], ["O", 0.0709, 0.2991, 0.8821], ["O", 0.2556, 0.8141, 0.4144], ["O", 0.4832, 0.2421, 0.9532], ["O", 0.056, 0.5574, 0.819], ["Nb", 0.7594, 0.9636, 0.8371], ["O", 0.8192, 0.9247, 0.9684], ["Nb", 0.5713, 0.9923, 0.6805], ["O", 0.3883, 0.9044, 0.824], ["Nb", 0.0562, 0.6371, 0.9253], ["O", 0.907, 0.1633, 0.7134], ["O", 0.3497, 0.9799, 0.751], ["O", 0.0283, 0.2605, 0.4176], ["O", 0.8222, 0.9386, 0.8839], ["O", 0.044, 0.7695, 0.6652], ["O", 0.8121, 0.5309, 0.7972], ["O", 0.8188, 0.2554, 0.917], ["O", 0.8374, 0.8475, 0.7401], ["Nb", 0.4723, 0.055, 0.8508], ["O", 0.4851, 0.5718, 0.8201], ["O", 0.6598, 0.3937, 0.9594], ["O", 0.7082, 0.7355, 0.4157], ["O", 0.2854, 0.6985, 0.8066], ["O", 0.1306, 0.9215, 0.8021], ["O", 0.2823, 0.6701, 0.6613], ["O", 0.4526, 0.7252, 0.456], ["O", 0.4116, 0.9808, 0.4048], ["O", 0.3543, 0.3506, 0.9937], ["O", 0.3102, 0.1148, 0.8288], ["Nb", 0.339, 0.8013, 0.6358], ["Nb", 0.0788, 0.9294, 0.6773], ["O", 0.9402, 0.0017, 0.6599], ["O", 0.6356, 0.4372, 0.8302], ["Hf", 0.2248, 0.2449, 0.8632], ["O", 0.2784, 0.5063, 0.955], ["O", 0.9843, 0.7653, 0.898], ["Hf", 0.4938, 0.4533, 0.8663], ["O", 0.1726, 0.0875, 0.8858], ["O", 0.9305, 0.4849, 0.4052], ["Nb", 0.1129, 0.1143, 0.9299], ["Nb", 0.2694, 0.9953, 0.7956], ["O", 0.0196, 0.482, 0.6682], ["Nb", 0.1848, 0.316, 0.7652], ["O", 0.0333, 0.4898, 0.9464], ["O", 0.3928, 0.3514, 0.3934], ["Nb", 0.8144, 0.1064, 0.6723], ["O", 0.4887, 0.6931, 0.9527], ["Nb", 0.2001, 0.6684, 0.557], ["O", 0.2694, 0.9382, 0.4699], ["O", 0.8691, 0.8596, 0.8143], ["O", 0.8654, 0.3816, 0.9855], ["O", 0.6661, 0.9489, 0.789], ["Nb", 0.6882, 0.6119, 0.9275], ["Nb", 0.2991, 0.7664, 0.4701], ["O", 0.6594, 0.6853, 0.7699], ["Nb", 0.3002, 0.1121, 0.7214], ["O", 0.982, 0.4203, 0.477], ["O", 0.2136, 0.6921, 0.921], ["Hf", 0.1139, 0.6183, 0.6514], ["O", 0.2199, 0.9049, 0.6449], ["O", 0.6768, 0.1307, 0.9682], ["Nb", 0.8929, 0.2159, 0.7627], ["Nb", 0.3557, 0.3539, 0.9403], ["O", 0.0613, 0.7242, 0.7649], ["Hf", 0.1414, 0.4939, 0.4797], ["O", 0.1882, 0.0723, 0.6888], ["O", 0.9656, 0.7395, 0.9603], ["O", 0.6923, 0.6034, 0.9792], ["O", 0.8729, 0.3804, 0.7283], ["O", 0.7604, 0.2634, 0.7864], ["O", 0.6101, 0.3136, 0.8877], ["Nb", 0.5982, 0.6463, 0.4424], ["O", 0.4469, 0.0897, 0.6925], ["O", 0.5561, 0.1835, 0.8312], ["Nb", 0.4219, 0.7263, 0.8395], ["O", 0.6814, 0.042, 0.6445], ["O", 0.3199, 0.2718, 0.7337], ["Nb", 0.6603, 0.6063, 0.8157], ["O", 0.3649, 0.8693, 0.9826], ["O", 0.1359, 0.6035, 0.6015], ["O", 0.5834, 0.5942, 0.8876], ["O", 0.8579, 0.3834, 0.8564], ["O", 0.8898, 0.8746, 0.3928], ["O", 0.5876, 0.8641, 0.7135], ["O", 0.0175, 0.2434, 0.9533], ["Hf", 0.95, 0.3811, 0.9109], ["O", 0.3092, 0.7395, 0.5173], ["O", 0.4533, 0.4788, 0.9213], ["O", 0.1921, 0.5254, 0.5284], ["O", 0.3236, 0.7558, 0.5897], ["O", 0.3619, 0.3381, 0.8796], ["O", 0.7446, 0.7601, 0.9227], ["O", 0.6086, 0.9612, 0.8588], ["Hf", 0.7074, 0.2738, 0.8376], ["O", 0.9986, 0.9988, 0.9302], ["Nb", 0.92, 0.3538, 0.4342], ["O", 0.1967, 0.1281, 0.7657], ["O", 0.7717, 0.2831, 0.4211], ["O", 0.9263, 0.0632, 0.7767], ["Nb", 0.8841, 0.8684, 0.9233], ["O", 0.2266, 0.3203, 0.8125], ["Nb", 0.3721, 0.6438, 0.9165], ["O", 0.6679, 0.5868, 0.4783], ["O", 0.781, 0.6415, 0.8518], ["O", 0.5526, 0.5212, 0.4133], ["O", 0.2336, 0.2583, 0.9282], ["Nb", 0.9624, 0.3422, 0.6917], ["O", 0.0987, 0.3029, 0.7147], ["O", 0.5809, 0.7561, 0.8306], ["Nb", 0.6677, 0.2612, 0.9335], ["O", 0.119, 0.6274, 0.3894], ["O", 0.0647, 0.9169, 0.7242], ["O", 0.0057, 0.5448, 0.8844], ["Hf", 0.9774, 0.8908, 0.7732], ["O", 0.8086, 0.515, 0.9179], ["O", 0.6976, 0.0691, 0.7084], ["O", 0.4293, 0.0931, 0.893], ["O", 0.2278, 0.3956, 0.4467], ["Nb", 0.8991, 0.5321, 0.8389], ["O", 0.1836, 0.652, 0.4624]]}, "structure_after_r2scan": {"lattice_angstrom": [[11.361, 0.0, 0.0], [0.0, 11.361, 0.0], [0.0, 0.0, 37.807]], "sites_fractional": [["Ge", 0.9914, 0.9782, 0.3708], ["Ge", 0.2442, 0.3269, 0.4068], ["Ge", 0.0147, 0.5379, 0.3678], ["Ge", 0.219, 0.7429, 0.3744], ["Ge", 0.4955, 0.0514, 0.3684], ["Ge", 0.7177, 0.231, 0.3782], ["Ge", 0.4765, 0.474, 0.375], ["Ge", 0.7676, 0.7953, 0.375], ["Ge", 0.1358, 0.3733, 0.3462], ["Ge", 0.344, 0.164, 0.3369], ["Ge", 0.1244, 0.8753, 0.3321], ["Ge", 0.3718, 0.6291, 0.3415], ["Ge", 0.6196, 0.3723, 0.3378], ["Ge", 0.8732, 0.1311, 0.3419], ["Ge", 0.6159, 0.8937, 0.3387], ["Ge", 0.8638, 0.6426, 0.3359], ["Ge", 0.0051, 0.2532, 0.3041], ["Ge", 0.2584, 0.0067, 0.2996], ["Ge", 0.9977, 0.7501, 0.2976], ["Ge", 0.2509, 0.4989, 0.303], ["Ge", 0.4968, 0.2481, 0.2989], ["Ge", 0.7528, 0.0053, 0.301], ["Ge", 0.5011, 0.7515, 0.3022], ["Ge", 0.7477, 0.5001, 0.3011], ["Ge", 0.125, 0.125, 0.2629], ["Ge", 0.375, 0.375, 0.2629], ["Ge", 0.125, 0.625, 0.2629], ["Ge", 0.375, 0.875, 0.2629], ["Ge", 0.625, 0.125, 0.2629], ["Ge", 0.875, 0.375, 0.2629], ["Ge", 0.625, 0.625, 0.2629], ["Ge", 0.875, 0.875, 0.2629], ["Ge", 0.0, 0.0, 0.2254], ["Ge", 0.25, 0.25, 0.2254], ["Ge", 0.0, 0.5, 0.2254], ["Ge", 0.25, 0.75, 0.2254], ["Ge", 0.5, 0.0, 0.2254], ["Ge", 0.75, 0.25, 0.2254], ["Ge", 0.5, 0.5, 0.2254], ["Ge", 0.75, 0.75, 0.2254], ["Ge", 0.125, 0.375, 0.1878], ["Ge", 0.375, 0.125, 0.1878], ["Ge", 0.125, 0.875, 0.1878], ["Ge", 0.375, 0.625, 0.1878], ["Ge", 0.625, 0.375, 0.1878], ["Ge", 0.875, 0.125, 0.1878], ["Ge", 0.625, 0.875, 0.1878], ["Ge", 0.875, 0.625, 0.1878], ["Ge", 0.0, 0.25, 0.1502], ["Ge", 0.25, 0.0, 0.1502], ["Ge", 0.0, 0.75, 0.1502], ["Ge", 0.25, 0.5, 0.1502], ["Ge", 0.5, 0.25, 0.1502], ["Ge", 0.75, 0.0, 0.1502], ["Ge", 0.5, 0.75, 0.1502], ["Ge", 0.75, 0.5, 0.1502], ["Ge", 0.125, 0.125, 0.1127], ["Ge", 0.375, 0.375, 0.1127], ["Ge", 0.125, 0.625, 0.1127], ["Ge", 0.375, 0.875, 0.1127], ["Ge", 0.625, 0.125, 0.1127], ["Ge", 0.875, 0.375, 0.1127], ["Ge", 0.625, 0.625, 0.1127], ["Ge", 0.875, 0.875, 0.1127], ["Ge", 0.998, 0.0022, 0.0745], ["Ge", 0.2484, 0.2491, 0.0739], ["Ge", 0.0052, 0.4936, 0.0771], ["Ge", 0.2504, 0.7485, 0.0755], ["Ge", 0.5058, 0.9957, 0.0739], ["Ge", 0.7508, 0.2467, 0.0745], ["Ge", 0.4979, 0.5024, 0.0752], ["Ge", 0.7496, 0.7506, 0.0727], ["Ge", 0.1182, 0.3704, 0.0356], ["Ge", 0.3755, 0.1186, 0.0382], ["Ge", 0.1211, 0.8718, 0.039], ["Ge", 0.3723, 0.6238, 0.0367], ["Ge", 0.6213, 0.374, 0.039], ["Ge", 0.8785, 0.1267, 0.0346], ["Ge", 0.6275, 0.878, 0.0307], ["Ge", 0.8751, 0.6079, 0.0409], ["Ge", 0.9703, 0.2769, 0.9951], ["Ge", 0.2635, 0.9778, 0.0035], ["Ge", 0.0179, 0.7166, 0.0072], ["Ge", 0.2378, 0.5025, 0.0009], ["Ge", 0.4778, 0.2665, 0.0028], ["Ge", 0.7495, 0.0189, 0.9932], ["Ge", 0.4691, 0.7695, 0.9979], ["Ge", 0.7602, 0.4783, 0.0029], ["O", 0.0409, 0.296, 0.7878], ["O", 0.3677, 0.5962, 0.8671], ["Nb", 0.1621, 0.6358, 0.7929], ["Nb", 0.7019, 0.8459, 0.759], ["O", 0.1949, 0.4922, 0.7696], ["O", 0.4914, 0.8801, 0.6543], ["O", 0.6113, 0.1256, 0.3917], ["O", 0.261, 0.1784, 0.4237], ["Nb", 0.2534, 0.013, 0.4228], ["O", 0.1366, 0.6278, 0.9889], ["O", 0.0989, 0.0109, 0.4043], ["O", 0.425, 0.7928, 0.8857], ["O", 0.1961, 0.041, 0.9661], ["O", 0.8148, 0.1121, 0.846], ["O", 0.8618, 0.2668, 0.6615], ["O", 0.0851, 0.7676, 0.551], ["O", 0.0886, 0.2457, 0.8861], ["O", 0.2501, 0.8216, 0.4141], ["O", 0.4938, 0.2603, 0.9542], ["O", 0.068, 0.6163, 0.8317], ["Nb", 0.7682, 0.9611, 0.8404], ["O", 0.83, 0.9289, 0.9643], ["Nb", 0.5795, 0.9931, 0.6853], ["O", 0.4145, 0.9106, 0.8215], ["Nb", 0.0748, 0.6043, 0.9333], ["O", 0.9064, 0.1736, 0.7186], ["O", 0.352, 0.975, 0.7488], ["O", 0.0215, 0.2732, 0.4153], ["O", 0.8388, 0.9015, 0.8821], ["O", 0.0508, 0.7807, 0.6661], ["O", 0.8492, 0.549, 0.8111], ["O", 0.8111, 0.2621, 0.9047], ["O", 0.8479, 0.8621, 0.7401], ["Nb", 0.4962, 0.0658, 0.8466], ["O", 0.5088, 0.5783, 0.8208], ["O", 0.67, 0.4207, 0.9482], ["O", 0.7008, 0.7479, 0.4151], ["O", 0.304, 0.7135, 0.8048], ["O", 0.1426, 0.9188, 0.8034], ["O", 0.2892, 0.6791, 0.664], ["O", 0.4412, 0.7319, 0.4554], ["O", 0.4037, 0.9904, 0.4027], ["O", 0.3621, 0.3698, 0.9921], ["O", 0.3309, 0.1125, 0.8248], ["Nb", 0.348, 0.8079, 0.6384], ["Nb", 0.0871, 0.9393, 0.6782], ["O", 0.9475, 0.0156, 0.6627], ["O", 0.6602, 0.442, 0.8355], ["Hf", 0.259, 0.2186, 0.8671], ["O", 0.2414, 0.4817, 0.9521], ["O", 0.9831, 0.7086, 0.9], ["Hf", 0.5024, 0.462, 0.867], ["O", 0.2039, 0.0561, 0.8869], ["O", 0.9255, 0.4981, 0.4055], ["Nb", 0.1179, 0.0966, 0.9257], ["Nb", 0.283, 0.9882, 0.7944], ["O", 0.0341, 0.49, 0.6736], ["Nb", 0.2003, 0.3191, 0.7717], ["O", 0.0106, 0.4667, 0.9526], ["O", 0.3935, 0.3599, 0.3947], ["Nb", 0.8202, 0.1164, 0.6769], ["O", 0.483, 0.7055, 0.9544], ["Nb", 0.2027, 0.6792, 0.5586], ["O", 0.2621, 0.9492, 0.4688], ["O", 0.8701, 0.8616, 0.8115], ["O", 0.833, 0.3475, 0.9846], ["O", 0.6697, 0.9582, 0.7931], ["Nb", 0.7094, 0.5936, 0.9275], ["Nb", 0.2894, 0.7784, 0.4696], ["O", 0.6909, 0.6877, 0.7752], ["Nb", 0.3063, 0.1197, 0.7229], ["O", 0.9791, 0.4285, 0.4764], ["O", 0.226, 0.6915, 0.924], ["Hf", 0.1215, 0.6269, 0.654], ["O", 0.2305, 0.9149, 0.6474], ["O", 0.6883, 0.1352, 0.9661], ["Nb", 0.9087, 0.2242, 0.7684], ["Nb", 0.3546, 0.3597, 0.9374], ["O", 0.0712, 0.7287, 0.7654], ["Hf", 0.1353, 0.5048, 0.4802], ["O", 0.195, 0.0866, 0.6898], ["O", 0.9768, 0.7322, 0.9616], ["O", 0.7044, 0.6019, 0.9789], ["O", 0.887, 0.39, 0.7349], ["O", 0.787, 0.2703, 0.7957], ["O", 0.6031, 0.3125, 0.8887], ["Nb", 0.5906, 0.6585, 0.4417], ["O", 0.4574, 0.0947, 0.6962], ["O", 0.5857, 0.1887, 0.83], ["Nb", 0.4406, 0.7331, 0.8381], ["O", 0.6861, 0.0531, 0.6497], ["O", 0.3294, 0.2772, 0.7374], ["Nb", 0.6892, 0.6105, 0.8214], ["O", 0.3618, 0.8751, 0.9843], ["O", 0.1454, 0.6127, 0.6044], ["O", 0.5997, 0.5904, 0.8889], ["O", 0.8943, 0.3928, 0.8582], ["O", 0.8874, 0.8811, 0.3911], ["O", 0.5975, 0.8679, 0.7203], ["O", 0.01, 0.2248, 0.9512], ["Hf", 0.9715, 0.3558, 0.9097], ["O", 0.301, 0.7538, 0.5174], ["O", 0.4456, 0.4979, 0.9219], ["O", 0.1859, 0.5395, 0.5292], ["O", 0.3311, 0.764, 0.5924], ["O", 0.3635, 0.3527, 0.8819], ["O", 0.751, 0.7485, 0.9272], ["O", 0.6195, 0.9732, 0.865], ["Hf", 0.7405, 0.2816, 0.849], ["O", 0.0138, 0.9703, 0.9237], ["Nb", 0.9143, 0.3643, 0.4333], ["O", 0.2085, 0.1261, 0.7677], ["O", 0.7683, 0.2913, 0.4193], ["O", 0.9443, 0.069, 0.78], ["Nb", 0.8971, 0.8437, 0.9246], ["O", 0.2505, 0.3127, 0.8176], ["Nb", 0.3827, 0.6642, 0.9156], ["O", 0.6607, 0.6033, 0.4781], ["O", 0.7888, 0.6648, 0.8597], ["O", 0.5528, 0.5311, 0.4126], ["O", 0.2555, 0.2365, 0.9292], ["Nb", 0.973, 0.3524, 0.6974], ["O", 0.1058, 0.3058, 0.7207], ["O", 0.6017, 0.7639, 0.8332], ["Nb", 0.6727, 0.2698, 0.9338], ["O", 0.1183, 0.6325, 0.3887], ["O", 0.0783, 0.9259, 0.7251], ["O", 0.0636, 0.5029, 0.8905], ["Hf", 0.9882, 0.8967, 0.7738], ["O", 0.8416, 0.5185, 0.9101], ["O", 0.7078, 0.0668, 0.7132], ["O", 0.4234, 0.1267, 0.8842], ["O", 0.2225, 0.4097, 0.4465], ["Nb", 0.9232, 0.564, 0.8567], ["O", 0.1708, 0.665, 0.4635]]}, "definitions": "The barrier for holes is the channel's valence edge less the insulator's, and that for electrons is the insulator's conduction edge less the channel's. By our own rule, the glass's valence edge passes over one filled level for every 20 anions, which in oxides usually puts it 0.2 to 0.7 eV under the highest, and with nitrogen can put it further. Its conduction edge passes over up to as many empty levels that are spread over fewer than ten atoms.", "run_times": ["r²SCAN and HSE06 on the channel's crystal in our DFT code (8 atoms): 44 s on 16 vCPUs (Intel Xeon).", "melt, quench and vibrations of the glass with PET-MAD, 6 runs (102 atoms): 2,470 to 2,648 s each on 4 vCPUs (AMD EPYC).", "r²SCAN relaxation of the glass in our DFT code, 6 runs (102 atoms): 309 to 752 s each on 16 vCPUs (AMD EPYC, Intel Xeon).", "levels of the glass in our DFT code, once with HSE06 and twice with dielectric-dependent PBE0, 6 runs (102 atoms): 361 to 757 s each on 16 vCPUs (AMD EPYC, Intel Xeon).", "melt and quench of the insulator on the channel with PET-MAD, 10 runs (223 atoms): 582 to 1,349 s each on 16 vCPUs (AMD EPYC, Intel Xeon).", "r²SCAN relaxation of the stack in our DFT code, 10 runs (223 atoms): 328 to 590 s each on 16 vCPUs (AMD EPYC, Intel Xeon)."]}